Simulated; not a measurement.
{"formula": "Yb3Ag2", "space_group": "P4/mbm", "property": "orbital make-up of the electronic states", "method": {"name": "r²SCAN, with Löwdin's projections of the states", "program": "our DFT code", "known_error": "In our tests on 61 crystals, our DFT code and VASP agreed within 0.05 eV on a centre and 1 point on a share nine times in ten, but another choice of orbitals often changes a share by 10 to 60% of itself, and typically moves a centre by 0.1 eV, or by 0.3 for an early metal's d and 0.7 for a metal's p."}, "notes": ["Our DFT code projects the states on free atoms' orbitals, made orthogonal by Löwdin's method, and our own script averages over energy, so counts and shares are approximate.", "A shell's centre is the mean energy of the middle 80% of its filled states, over all its element's atoms, and its marks are the means around their 10% and 90% points. Its count includes its share of the bonds, so a formally empty shell has one too.", "Energies are from the Fermi level, and states are counted down to −12 eV, or −17 for Yb 5d. A shell may have gaps between its marks, so its centre is a mean and needn't be a level. Weight in a distant band can pull a mark far out, and the centre too.", "Densities of states are of both spins, and are converged to about 5%, except beside narrow peaks and in dips. Those at the Fermi level are averaged over about 0.1 eV, so beside a steep edge they take in its tail.", "The rest of the states lies in shells that aren't named, such as most elements' outer s, or in no orbital, as between the atoms. Most metals' empty p shells aren't projected on, so their neighbours' counts and shares take in part of that weight.", "The d shell of Yb is wide enough to take in part of the neighbours' states, so its weight in the filled states and at the Fermi level can be too high.", "These states are calculated without spin–orbit coupling, which would split Yb 4f.", "The remaining notes are on the crystal's structure and ground state.", "r²SCAN binds trivalent Yb too weakly, by about 0.6 eV for each Yb atom beyond its usual error, and divalent YbCl₂ by 0.4, in our tests against measurement. It also puts Yb's filled 4f levels too high, which narrows the gap of a compound of divalent Yb or closes it."], "caution": "The crystal's structure or ground state is in some doubt; see the notes after the results.", "structure": {"cell": {"a": 8.037, "c": 4.112}, "sites": [["Yb", "2a", 0, 0, 0], ["Yb", "4h", 0.1664, 0.6664, 0.5], ["Ag", "4g", 0.3726, 0.8726, 0]], "relaxed_in": "r²SCAN", "starting_structure": "a measured one from the Crystallography Open Database"}, "values": {"filled_shells": {"Yb 5d": {"electrons_per_atom": 1.7, "centre_eV": -2.03, "lower_mark_eV": -5.2, "upper_mark_eV": -0.3}, "Yb 4f": {"electrons_per_atom": 13.8, "centre_eV": -0.34, "lower_mark_eV": -0.4, "upper_mark_eV": -0.3}, "Ag 4d": {"electrons_per_atom": 9.7, "centre_eV": -5.33, "lower_mark_eV": -5.8, "upper_mark_eV": -4.9}}, "states_at_the_fermi_level_per_eV_per_atom": 0.98, "mean_states_per_eV_per_atom_in_ranges_from_the_fermi_level": {"−1.5 to 0 eV": 5.94, "−0.3 to 0 eV": 7.52, "0 to 0.3 eV": 0.72, "0 to 1.5 eV": 0.92}, "shares_at_the_fermi_level_percent": {"Yb 5d": 42, "Yb 4f": 40, "Ag 4d": 2, "the rest": 16}, "states_at_the_fermi_level_per_eV_per_atom_of_its_element": {"Yb 5d": 0.68, "Yb 4f": 0.65, "Ag 4d": 0.042}}, "ground_state": {"method": "r²SCAN", "program": "our DFT code", "energy_above_hull_meV_per_atom": 0, "magnetic_order": "none"}, "notes_on_the_results": {"notes": ["Within 1.5 eV of the Fermi level the density of states, per eV and atom and averaged over about 0.1 eV, is highest (37.41) at −0.35 eV. It stays above half of that from −0.42 to −0.23 eV. Within 1.5 eV of the Fermi level it is lowest (0.23) at −1.15 eV.", "The remaining notes are on the crystal's structure and ground state.", "Its volume ends 7% smaller than in the measured structure from which it began, which is beyond the usual error.", "Learned potentials relaxed some other structures of this formula and put them higher, and DFT didn't calculate them, so one may still be lower.", "Spin–orbit coupling takes the ground state's density of states at the Fermi level from 0.98 to 2.48 per eV per atom. So large a change may come from a sharp peak, and is then unreliable."]}, "run_times": {"this_property": ["Our DFT code, r²SCAN single point with density of states (10 atoms, 225 k-points, 1,024-point k-mesh for the density of states): 33 s on 16 vCPUs (AMD EPYC)."]}}